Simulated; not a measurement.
{"formula": "RbLiCl2", "space_group": "Cmcm", "property": "spin–orbit splittings at the band edges", "method": {"name": "r²SCAN with spin–orbit coupling", "program": "dft", "known_error": "In our tests on 11 semiconductors with no atom heavier than tellurium, r²SCAN's split-off energies were typically 5% under the measured ones (in Carrier and Wei, arXiv:cond-mat/0403409), while its gaps are usually too narrow, and its spin splittings have had only one test against measurement (Sakano et al., arXiv:1205.3005)."}, "notes": ["The bands, and so the gap, were made self-consistent with spin–orbit coupling, with no atom moved.", "The crystal has an inversion, which with time reversal keeps every level twofold, so no band's spins are split.", "The remaining notes are on the crystal's structure and ground state.", "The gap of a halide in r²SCAN+rVV10 is typically 25 to 35% too narrow, by our tests."], "structure": {"cell": {"a": 4.09, "b": 14.351, "c": 7.098}, "sites": [["Rb", "4c", 0, 0.3705, 0.25], ["Li", "4c", 0, 0.1046, 0.25], ["Cl", "4a", 0, 0, 0], ["Cl", "4c", 0, 0.6907, 0.25]], "relaxed_in": "r²SCAN+rVV10", "starting_structure": "a calculated one from the Materials Project"}, "values": {"r²SCAN_gap_without_the_coupling_eV": 5.96, "r²SCAN_gap_with_the_coupling_eV": 5.95, "valence_top_at": "Γ", "conduction_bottom_at": "Γ", "valence_spin_splitting_meV": 0, "valence_spin_splitting_coefficient_α_eV_Å": 0, "conduction_spin_splitting_meV": 0, "conduction_spin_splitting_coefficient_α_eV_Å": 0}, "ground_state": {"method": "r²SCAN+rVV10", "program": "dft", "energy_above_hull_meV_per_atom": 0, "magnetic_order": "none"}, "notes_on_the_results": {"notes": ["Without the coupling, neither edge is a threefold level that lies clear of the other bands, so no split-off energy is given."]}, "run_times": {"this_property": ["r²SCAN single point, 2 runs (8 atoms): 7 s (48 k-points) and 9 s (192 k-points) on 4 vCPUs (AMD EPYC).", "r²SCAN single point with band energies, 2 runs (8 atoms, 48 k-points): 6 s (bands at 4 k-points) and 12 s (bands at 71 k-points) on 4 vCPUs (AMD EPYC).", "r²SCAN+SOC single point with band energies (8 atoms, 48 k-points, with a search for the band edges over many further k-points): 6 s on 16 vCPUs (AMD EPYC).", "Together these used 3.9 vCPU-minutes."]}}